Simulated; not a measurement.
{"material": "amorphous La₂Si₂O₇", "defect": "interstitial Al", "method": "These results are calculated by density functional theory, in the hybrid HSE06 unless a key names another functional. The film is modelled by 6 periodic cells, with no surface, which were chosen from 8 for a low energy, a wide gap and few dangling bonds. First the learned potential PET-MAD-S 1.6 quenched them from the melt at about 70 K/ps, with springs to keep hot anions from pairing. r²SCAN then aged each by keeping whichever of over 100 local disturbances lowered it, and r²SCAN+rVV10 relaxed it to zero stress. Plain r²SCAN then relaxed its atoms once more. Each site is a random hollow of a cell. The film only relaxes about the defect, and isn't melted or annealed with it, so an impurity that was there during growth may be bonded otherwise. The search can move the defect by a bond or more, and to another place at each charge. Our plane-wave PAW DFT code relaxed each charge at fixed volume and spin, first in r²SCAN (500 eV) from distorted starts and from the neighbouring charges' structures, and then in HSE06 (450 eV) from the best of those, at Γ. Spin–orbit coupling and zero-point motion are left out. Charged cells have Kumagai and Oba's correction, and vertical levels that of Gake et al., both in our own code, with the film's dielectric constants from perturbation theory in r²SCAN, at Γ in one to three of its cells.", "known_error": "In our tests, mostly on vacancies, H and main-group guests in oxides and nitrides, a site's thermodynamic level in HSE06 moved by 0.05 eV in VASP at the same structures (root mean square), by 0.2 in a cell four times as large, and by 0.2 with 60% more starts, which moved a mean of six sites by 0.1. Most hardly moved, and a few by 1 eV or more. Those starts moved HSE06's vertical levels by 0.4 eV, and formation energies in both HSE06 and r²SCAN by 0.2, apart from two sites in Si₃N₄. Where we compared them, HSE06's gaps of such cells lay from about 1.5 eV under measured ones (SiO₂ and AlN) to about 1 over (Nb₂O₅), so whether a level near an edge is in a real film's gap isn't settled.", "check_against_measurements": "In HSE06, eleven vertical levels in amorphous oxides were 0.9 eV from measured absorption, photoemission and detrapping energies (root mean square), which misses our bar of 0.6, though an absorption also has the attraction that these leave out. The error in a change was 1.2 eV, against 2.1 for predicting none. HSE06's thermodynamic levels in two silicate glasses failed against redox potentials in melts: under 80% of pairs were in order, and changes were worse than predicting none. A melt compensates each charge and these cells don't, and the errors follow the defect's charge, by about 1 eV for each unit.", "definitions": "A level is the Fermi level at which two relaxed charges are equal in energy, whatever barrier lies between them. A vertical level keeps the atoms of its first charge, and has no attraction between electron and hole. Each method's edges are its own highest filled and lowest empty levels of the same cell with nothing added. They can be tail states, and they and the film's own traps can lie on the miscoordinated atoms that a fast quench leaves. U is the level at which a charge gains an electron less that at which it loses one. It is given only at sites where every carrier is on or beside the defect, and the spin on the Al changes in both steps with no bond between anions made or broken, so its mean needn't be the difference of the mean levels. A carrier counts as spread if under about half of it lies in a sphere of 15 atoms' volume. So small a cell can't hold a shallow, hydrogen-like state. A state with no unpaired electron is spin-restricted. Each method has its own state of each charge, which is the lowest that it found, except that one with a spread carrier has to be 0.7 eV lower to count, and one with a carrier trapped elsewhere 0.5 eV. Charges that weren't tried can be lower, as the film itself can trap further carriers. A bond is any contact within 0.45 Å of the covalent radii's sum that no third atom bridges at over 80°. Formation energies have the Fermi level at the method's own valence edge, and exchange atoms with fcc Al. They leave out what the glass itself gained, where undoing the defect shows a gain. If the Al held all the change, its formal valence would be the charge.", "charges_tried": ["+3", "+2", "+1"], "sites": 6, "levels": [{"charges": "+3/+2", "above_valence_edge_in_hse06_ev": {"mean": 4.38, "standard_deviation": 0.29, "sites": 6}, "below_conduction_edge_in_hse06_ev": {"mean": 1.45, "standard_deviation": 0.27, "sites": 6}, "above_valence_edge_by_site_in_hse06_ev": [4.56, 4.04, 4.81, 4.13, 4.29, 4.45], "above_valence_edge_where_all_carriers_are_on_or_beside_the_defect_in_hse06_ev": {"mean": 4.43, "standard_deviation": 0.33, "sites": 4}, "above_valence_edge_in_r2scan_ev": {"mean": 3.47, "standard_deviation": 0.33, "sites": 6}, "notes_on_hse06": ["At 2 of the 6 sites a carrier lies mainly on the film's atoms beyond the defect's first neighbours at charge +2, in a trap that the film has anyway or that the defect made."]}, {"charges": "+2/+1", "above_valence_edge_in_hse06_ev": {"mean": 3.71, "standard_deviation": 0.64, "sites": 6}, "below_conduction_edge_in_hse06_ev": {"mean": 2.12, "standard_deviation": 0.57, "sites": 6}, "above_valence_edge_by_site_in_hse06_ev": [3.69, 3.63, 4.25, 4.03, 2.5, 4.17], "above_valence_edge_where_all_carriers_are_on_or_beside_the_defect_in_hse06_ev": {"mean": 3.52, "standard_deviation": 0.73, "sites": 4}, "above_valence_edge_in_r2scan_ev": {"mean": 3.06, "standard_deviation": 0.4, "sites": 6}, "notes_on_hse06": ["At 2 of the 6 sites a carrier lies mainly on the film's atoms beyond the defect's first neighbours at charge +2, in a trap that the film has anyway or that the defect made."]}, {"charges": "+3/+1", "above_valence_edge_in_hse06_ev": {"mean": 4.05, "standard_deviation": 0.39, "sites": 6}, "below_conduction_edge_in_hse06_ev": {"mean": 1.79, "standard_deviation": 0.33, "sites": 6}, "above_valence_edge_by_site_in_hse06_ev": [4.13, 3.84, 4.53, 4.08, 3.39, 4.31], "above_valence_edge_in_r2scan_ev": {"mean": 3.26, "standard_deviation": 0.34, "sites": 6}}], "vertical_levels": [{"from_charge": "+2", "to_charge": "+3", "above_valence_edge_in_hse06_ev": {"mean": 1.96, "standard_deviation": 0.7, "sites": 4}, "below_conduction_edge_in_hse06_ev": {"mean": 3.93, "standard_deviation": 0.86, "sites": 4}, "above_valence_edge_by_site_in_hse06_ev": [1.46, 1.27, 2.65, null, 2.45, null], "notes_on_hse06": ["At 2 of the 6 sites there is no value, as a carrier lay away from the defect, the orbital nearest the gap wasn't the defect's, the changed state wasn't found on it, or a calculation failed. The mean leaves such sites out."]}, {"from_charge": "+2", "to_charge": "+1", "above_valence_edge_in_hse06_ev": {"mean": 5.12, "standard_deviation": 0.1, "sites": 2}, "below_conduction_edge_in_hse06_ev": {"mean": 0.91, "standard_deviation": 0.09, "sites": 2}, "above_valence_edge_by_site_in_hse06_ev": [5.19, 5.05, null, null, null, null], "notes_on_hse06": ["At 4 of the 6 sites there is no value, as a carrier lay away from the defect, the orbital nearest the gap wasn't the defect's, the changed state wasn't found on it, or a calculation failed. The mean leaves such sites out."]}, {"from_charge": "+1", "to_charge": "+2", "above_valence_edge_in_hse06_ev": {"mean": 0.8, "standard_deviation": 0.7, "sites": 6}, "below_conduction_edge_in_hse06_ev": {"mean": 5.03, "standard_deviation": 0.73, "sites": 6}, "above_valence_edge_by_site_in_hse06_ev": [0.55, 1.0, 0.25, 1.42, -0.1, 1.71], "notes_on_hse06": ["At 1 of the 6 sites it lies within the valence band."]}], "u_by_charge_in_hse06_ev": {"+2": {"mean": -0.91, "standard_deviation": 0.62, "sites": 4}}, "states_in_hse06": [{"charge": "+3", "sites_where_it_is_the_lowest_of_the_charges_tried_somewhere_in_the_gap": 6, "sites_by_unpaired_electrons": {"0": 6}, "bonds_of_the_added_Al": {"O": {"mean_number": 4.5, "mean_length_angstrom": 1.83}}, "formation_energy_in_r2scan_ev": {"mean": -8.61, "standard_deviation": 0.56, "sites": 6}}, {"charge": "+2", "sites_by_where_its_carriers_lie": {"on or beside the defect": 4, "some trapped elsewhere in the film": 2}, "sites_where_it_is_the_lowest_of_the_charges_tried_somewhere_in_the_gap": 0, "sites_by_unpaired_electrons": {"1": 6}, "sites_by_element_with_most_spin": {"Al": 4, "La": 2}, "the_guests_spin_and_bonds_are_of": "the 4 of these sites with no carrier elsewhere", "spin_on_the_added_Al_where_the_state_has_unpaired_electrons": {"mean": 0.46, "standard_deviation": 0.14, "sites": 4}, "bonds_of_the_added_Al": {"O": {"mean_number": 3.8, "mean_length_angstrom": 1.85}}, "formation_energy_in_r2scan_ev": {"mean": -5.14, "standard_deviation": 0.37, "sites": 6}}, {"charge": "+1", "sites_by_where_its_carriers_lie": {"on or beside the defect": 6}, "sites_where_it_is_the_lowest_of_the_charges_tried_somewhere_in_the_gap": 6, "sites_by_unpaired_electrons": {"0": 6}, "bonds_of_the_added_Al": {"O": {"mean_number": 2.8, "mean_length_angstrom": 1.79}, "Si": {"mean_number": 0.5, "mean_length_angstrom": 2.44}, "La": {"mean_number": 0.3, "mean_length_angstrom": 3.39}}, "formation_energy_in_r2scan_ev": {"mean": -2.08, "standard_deviation": 0.58, "sites": 6}}], "film": {"cells": 6, "atoms_in_a_cell": {"La": 20, "O": 70, "Si": 20}, "atoms_of_all_its_cells_by_number_of_bonds_in_r2scan": {"La": {"6": 12, "7": 42, "8": 59, "9": 7}, "O": {"2": 26, "3": 247, "4": 147}, "Si": {"4": 120}}, "density_in_r2scan_rvv10_g_per_cm3": 4.7, "static_dielectric_constant_in_r2scan": 13.55, "electronic_dielectric_constant_in_r2scan": 3.26, "gap_in_hse06_ev": 5.83, "gap_in_r2scan_ev": 4.61, "cells_found_to_trap_one_hole_stably_with_nothing_added_in_hse06": "6 of 6", "level_of_that_hole_above_valence_edge_in_hse06_ev": {"mean": 1.02, "standard_deviation": 0.19, "sites": 6}, "cells_found_to_trap_one_electron_stably_with_nothing_added_in_hse06": "6 of 6", "level_of_that_electron_above_valence_edge_in_hse06_ev": {"mean": 5.15, "standard_deviation": 0.28, "sites": 6}}, "run_times": ["a batch of r²SCAN relaxations in our DFT code, 117 runs (110 to 111 atoms): 13 to 574 s each on 16 vCPUs (AMD EPYC, Intel Xeon).", "a batch of HSE06 relaxations in our DFT code, 38 runs (110 to 111 atoms): 52 to 626 s each on 16 vCPUs (AMD EPYC).", "a batch of HSE06 single points in our DFT code, 6 runs (111 atoms): 85 to 169 s each on 16 vCPUs (AMD EPYC)."]}